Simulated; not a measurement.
{"material": "amorphous Tm₂Zr₂O₇ on 4H-SiC", "family": "amorphous insulators on GaN and silicon carbide", "design": {"channel": "4H-SiC", "host": "Zr", "guest": "Tm", "share": 0.5, "nitrogen": 0}, "what": "one cell of amorphous Tm₂Zr₂O₇", "formula": "Tm18Zr18O63", "method": "Quenched from the melt with the learned potential PET-MAD, which also gave the vibrations, and relaxed with its cell in r²SCAN (our DFT code). The gap with vibrations is from one snapshot, so its difference from the gap at rest is noisy. A gap is at Γ. It passes over one filled level for every 20 anions, and up to as many empty ones that are spread over fewer than ten atoms. The optical permittivity is from r²SCAN in VASP.", "check_against_measurements": {"summary": "Barriers for holes were compared with 18 photoemission values from three groups, mostly of simple oxides on GaN. A change of insulator within one group's values was 0.63 eV off, against 1.03 eV for predicting no change, but among the metal oxides alone it was hardly better than predicting no change. Barriers for electrons failed the same check (1.6 eV off, no better than no change), and oxynitrides, the interface's own dipole and the other properties are unchecked.", "properties": {"barrier for holes": {"bar": "missed, with an error in a change of 0.63 eV, where 0.5 was allowed and predicting no change gives 1.03", "least_change_taken_as_resolved": "0.65 eV"}}, "failed": {"barrier for electrons": "an error in a change of 1.63 eV, against a bar of 0.50 and 1.60 for predicting no change"}}, "known_limit": "Against 12 measured cases on GaN and SiC, ten of this method's conduction edges were within about 0.8 eV, as often high as low. MgO's was about 3 eV too low, and that of an oxide of Al and Ti 1.5 eV too high. So a change in the barrier for electrons between insulators was no better than predicting none. Where our DFT code holds a lanthanide's 4f shell in the core, it uses pslibrary's PAW files with an added f projector. That projector was set by agreement with VASP, so a repeat in VASP isn't wholly independent.", "caveats": ["The learned potential treated Tm as Lu. DFT has Tm with its 4f shell in the core, so the edges leave out any 4f levels.", "By our own rule, a cell is partly crystallised if its cations' strongest Bragg peak is over half a perfect crystal's. Glassy ones have 0.15 to 0.4 of it, and some lie between.", "The hybrid's gaps of these glasses can miss those of real films by about 2 eV either way. Silica's is 9.9 eV against a measured 8.9 (Afanas'ev and Stesmans, 2000), and MgO's barriers on GaN are 2.3 eV for holes and 0.1 for electrons, against a measured 1.2 and 2.8 (Supardan and colleagues, 2019)."], "quench_ps": 13.8, "partly_crystallised": false, "density_g_cm3": 6.919, "optical_permittivity_zz": 4.094, "gap_ev": {"r2scan": 4.15, "hse06": 5.209, "dielectric_dependent_pbe0": 5.913, "dielectric_dependent_pbe0_with_vibrations": 5.783}, "cations": {"Tm": {"anions_around": 6.667, "median_bond_angstrom": 2.261}, "Zr": {"anions_around": 6.0, "median_bond_angstrom": 2.098}}, "largest_force_left_ev_angstrom": 0.058, "structure_from_learned_potential": {"lattice_angstrom": [[11.084, 0.0, 0.0], [0.0, 11.084, 0.0], [0.0, 0.0, 11.084]], "sites_fractional": [["O", 0.9831, 0.9992, 0.2079], ["Tm", 0.1179, 0.9744, 0.7646], ["Tm", 0.2115, 0.4527, 0.9126], ["Tm", 0.6383, 0.0978, 0.9872], ["O", 0.7269, 0.6223, 0.4959], ["O", 0.1307, 0.8214, 0.4083], ["O", 0.0146, 0.2644, 0.2633], ["Tm", 0.7679, 0.7619, 0.874], ["Tm", 0.1418, 0.7401, 0.9933], ["Zr", 0.5069, 0.4532, 0.8363], ["O", 0.4851, 0.6047, 0.1411], ["O", 0.1249, 0.9409, 0.021], ["Tm", 0.8173, 0.031, 0.7615], ["Zr", 0.937, 0.9752, 0.0266], ["O", 0.6548, 0.6814, 0.0023], ["O", 0.4061, 0.3632, 0.2247], ["O", 0.2805, 0.6332, 0.3271], ["O", 0.9076, 0.0978, 0.432], ["Zr", 0.0228, 0.3916, 0.1291], ["O", 0.7423, 0.206, 0.8455], ["Zr", 0.7319, 0.0121, 0.4721], ["Tm", 0.0211, 0.5396, 0.7025], ["O", 0.9896, 0.6312, 0.5358], ["O", 0.9517, 0.9281, 0.6381], ["O", 0.3905, 0.3075, 0.924], ["Zr", 0.8109, 0.3634, 0.9142], ["O", 0.7323, 0.1283, 0.6141], ["Zr", 0.6556, 0.7534, 0.37], ["O", 0.8364, 0.5004, 0.053], ["Tm", 0.0664, 0.2656, 0.4455], ["O", 0.2702, 0.6144, 0.5965], ["O", 0.6136, 0.4767, 0.2887], ["Zr", 0.312, 0.0854, 0.4726], ["O", 0.899, 0.3918, 0.7617], ["O", 0.1927, 0.3345, 0.0765], ["O", 0.1798, 0.9915, 0.5855], ["O", 0.4649, 0.815, 0.8708], ["Tm", 0.171, 0.9252, 0.217], ["O", 0.6634, 0.4271, 0.7275], ["O", 0.4948, 0.0737, 0.8439], ["O", 0.8039, 0.0975, 0.0921], ["O", 0.1515, 0.4378, 0.445], ["Zr", 0.039, 0.9602, 0.4729], ["O", 0.7569, 0.6565, 0.2415], ["O", 0.3469, 0.9323, 0.3452], ["O", 0.5012, 0.6643, 0.4224], ["Tm", 0.9224, 0.6584, 0.1383], ["O", 0.5617, 0.8344, 0.233], ["O", 0.1733, 0.406, 0.7288], ["Tm", 0.3336, 0.7686, 0.4596], ["O", 0.8763, 0.6577, 0.7606], ["O", 0.9739, 0.0504, 0.8635], ["Zr", 0.7726, 0.3105, 0.6362], ["O", 0.446, 0.1469, 0.3645], ["O", 0.7743, 0.3128, 0.2574], ["O", 0.7157, 0.8642, 0.7038], ["O", 0.9282, 0.7891, 0.9909], ["O", 0.4993, 0.6001, 0.722], ["O", 0.9069, 0.3567, 0.5179], ["Tm", 0.5819, 0.2812, 0.3144], ["O", 0.4266, 0.3585, 0.6971], ["O", 0.0812, 0.7464, 0.1902], ["O", 0.2293, 0.8386, 0.835], ["O", 0.943, 0.2914, 0.0076], ["O", 0.6803, 0.0894, 0.32], ["Zr", 0.6603, 0.5335, 0.1178], ["Zr", 0.2778, 0.426, 0.5751], ["Zr", 0.421, 0.5309, 0.2997], ["Zr", 0.8653, 0.1519, 0.2515], ["O", 0.6275, 0.413, 0.9778], ["Tm", 0.8071, 0.4664, 0.3795], ["Zr", 0.4841, 0.0109, 0.2386], ["O", 0.3699, 0.5608, 0.9052], ["Tm", 0.8494, 0.7463, 0.5942], ["O", 0.7581, 0.9492, 0.925], ["Tm", 0.3324, 0.9652, 0.9559], ["O", 0.3859, 0.8175, 0.6347], ["Tm", 0.0957, 0.6227, 0.3752], ["O", 0.5904, 0.9001, 0.481], ["O", 0.5136, 0.9591, 0.0575], ["Tm", 0.5714, 0.5202, 0.562], ["O", 0.82, 0.8559, 0.4256], ["O", 0.9688, 0.5157, 0.2708], ["O", 0.5365, 0.1807, 0.138], ["O", 0.2458, 0.1012, 0.8335], ["O", 0.4278, 0.0744, 0.6185], ["O", 0.3177, 0.0721, 0.1359], ["Zr", 0.3556, 0.2504, 0.0979], ["O", 0.315, 0.8052, 0.0789], ["O", 0.1536, 0.6243, 0.8248], ["O", 0.1486, 0.0824, 0.3773], ["Zr", 0.495, 0.7704, 0.0552], ["Zr", 0.3809, 0.1855, 0.7555], ["Tm", 0.5248, 0.92, 0.7013], ["O", 0.4273, 0.436, 0.4613], ["O", 0.6705, 0.3592, 0.4925], ["O", 0.2456, 0.2379, 0.5494], ["O", 0.0813, 0.5464, 0.0396], ["Zr", 0.33, 0.6926, 0.7606]]}, "structure_after_r2scan": {"lattice_angstrom": [[11.078, 0.05, 0.01], [0.05, 11.06, -0.093], [0.01, -0.093, 11.148]], "sites_fractional": [["O", 0.9796, 0.9954, 0.2081], ["Tm", 0.119, 0.973, 0.7626], ["Tm", 0.2098, 0.4497, 0.9091], ["Tm", 0.6384, 0.0975, 0.9908], ["O", 0.7261, 0.6253, 0.4952], ["O", 0.1311, 0.8207, 0.4085], ["O", 0.0142, 0.2623, 0.258], ["Tm", 0.768, 0.7606, 0.8749], ["Tm", 0.1412, 0.7375, 0.9928], ["Zr", 0.5065, 0.4525, 0.8366], ["O", 0.4848, 0.6049, 0.1417], ["O", 0.1245, 0.941, 0.0231], ["Tm", 0.816, 0.031, 0.7632], ["Zr", 0.9375, 0.9755, 0.0259], ["O", 0.656, 0.6807, 0.0048], ["O", 0.4027, 0.3638, 0.2271], ["O", 0.2818, 0.6343, 0.3292], ["O", 0.9075, 0.1006, 0.4327], ["Zr", 0.0218, 0.3897, 0.125], ["O", 0.7412, 0.203, 0.851], ["Zr", 0.7318, 0.0155, 0.471], ["Tm", 0.0217, 0.5365, 0.6952], ["O", 0.9889, 0.6323, 0.532], ["O", 0.9508, 0.9313, 0.6354], ["O", 0.3917, 0.3076, 0.9248], ["Zr", 0.8097, 0.3625, 0.912], ["O", 0.7357, 0.1313, 0.6147], ["Zr", 0.6544, 0.7557, 0.371], ["O", 0.8358, 0.4973, 0.0537], ["Tm", 0.0678, 0.2677, 0.4397], ["O", 0.2706, 0.612, 0.5979], ["O", 0.6132, 0.4773, 0.288], ["Zr", 0.3125, 0.0844, 0.4733], ["O", 0.8987, 0.3911, 0.7598], ["O", 0.1928, 0.3341, 0.0743], ["O", 0.1795, 0.9919, 0.5835], ["O", 0.4648, 0.8149, 0.8728], ["Tm", 0.1702, 0.9242, 0.2173], ["O", 0.6638, 0.426, 0.7292], ["O", 0.496, 0.0728, 0.8454], ["O", 0.8062, 0.1021, 0.0912], ["O", 0.1525, 0.4399, 0.4443], ["Zr", 0.0387, 0.9617, 0.4714], ["O", 0.757, 0.655, 0.2435], ["O", 0.3479, 0.9324, 0.3464], ["O", 0.5005, 0.6668, 0.424], ["Tm", 0.9214, 0.6581, 0.1371], ["O", 0.5617, 0.8357, 0.2347], ["O", 0.1743, 0.4022, 0.7245], ["Tm", 0.331, 0.7707, 0.4625], ["O", 0.8788, 0.6592, 0.7569], ["O", 0.9736, 0.0471, 0.8631], ["Zr", 0.7751, 0.3136, 0.6323], ["O", 0.4466, 0.1471, 0.3679], ["O", 0.7741, 0.3122, 0.2624], ["O", 0.7164, 0.8625, 0.7083], ["O", 0.9295, 0.7878, 0.9907], ["O", 0.5001, 0.5999, 0.7256], ["O", 0.9103, 0.3624, 0.5176], ["Tm", 0.5804, 0.2831, 0.3186], ["O", 0.4256, 0.3565, 0.6977], ["O", 0.0819, 0.7439, 0.1903], ["O", 0.2283, 0.8373, 0.8371], ["O", 0.945, 0.2911, 0.0005], ["O", 0.6802, 0.0886, 0.3196], ["Zr", 0.6595, 0.5334, 0.1184], ["Zr", 0.28, 0.4238, 0.5722], ["Zr", 0.4231, 0.5325, 0.3], ["Zr", 0.8647, 0.1509, 0.2519], ["O", 0.6266, 0.4135, 0.9774], ["Tm", 0.8087, 0.4706, 0.3787], ["Zr", 0.4822, 0.0123, 0.2388], ["O", 0.367, 0.5603, 0.9049], ["Tm", 0.8498, 0.7495, 0.5931], ["O", 0.7601, 0.9488, 0.9277], ["Tm", 0.3317, 0.9647, 0.9572], ["O", 0.3839, 0.8163, 0.6383], ["Tm", 0.0963, 0.6225, 0.3717], ["O", 0.5926, 0.9015, 0.4875], ["O", 0.5144, 0.9584, 0.0582], ["Tm", 0.5714, 0.5241, 0.5627], ["O", 0.8191, 0.8575, 0.4239], ["O", 0.9693, 0.5154, 0.2679], ["O", 0.5357, 0.1814, 0.1412], ["O", 0.2464, 0.0996, 0.8336], ["O", 0.425, 0.0737, 0.6211], ["O", 0.3184, 0.0731, 0.1374], ["Zr", 0.3556, 0.2516, 0.0988], ["O", 0.3142, 0.8059, 0.0791], ["O", 0.1522, 0.6213, 0.8232], ["O", 0.1483, 0.0794, 0.3757], ["Zr", 0.4945, 0.7701, 0.0554], ["Zr", 0.3819, 0.1853, 0.7602], ["Tm", 0.5236, 0.9188, 0.7028], ["O", 0.4309, 0.4353, 0.4603], ["O", 0.6727, 0.3633, 0.4924], ["O", 0.2422, 0.2391, 0.5409], ["O", 0.0797, 0.5447, 0.0375], ["Zr", 0.3289, 0.6904, 0.7615]]}, "run_times": ["r²SCAN and HSE06 on the channel's crystal in our DFT code (8 atoms): 8 s on 16 vCPUs (Intel Xeon).", "melt, quench and vibrations of the glass with PET-MAD, 6 runs (99 atoms): 1,670 to 2,918 s each on 4 vCPUs (AMD EPYC).", "r²SCAN relaxation of the glass in our DFT code, 6 runs (99 atoms): 183 to 758 s each on 16 vCPUs (Intel Xeon).", "levels of the glass in our DFT code, once with HSE06 and twice with dielectric-dependent PBE0, 6 runs (99 atoms): 247 to 426 s each on 16 vCPUs (Intel Xeon).", "melt and quench of the insulator on the channel with PET-MAD, 10 runs (268 atoms): 1,160 to 2,549 s each on 16 vCPUs (AMD EPYC).", "r²SCAN relaxation of the stack in our DFT code, 10 runs (364 atoms): 274 to 858 s each on 16 vCPUs (Intel Xeon)."]}